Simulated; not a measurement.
{"material": "amorphous Ta₂O₅", "defect": "interstitial B", "method": "These results are calculated by density functional theory, in the hybrid HSE06 unless a key names another functional. The film is modelled by 6 periodic cells, with no surface, which were chosen from 8 for a low energy and a wide gap. First the learned potential PET-MAD-S 1.6 quenched them from the melt at about 70 K/ps, with springs to keep hot anions from pairing. r²SCAN then aged each by keeping whichever of over 100 local disturbances lowered it, and r²SCAN+rVV10 relaxed it to zero stress. Plain r²SCAN then relaxed its atoms once more. Each site is a random hollow of a cell. The film only relaxes about the defect, and isn't melted or annealed with it, so an impurity that was there during growth may be bonded otherwise. The search can move the defect by a bond or more, and to another place at each charge. Our plane-wave PAW DFT code relaxed each charge at fixed volume and spin, first in r²SCAN (500 eV) from distorted starts and from the neighbouring charges' structures, and then in HSE06 (450 eV) from the best of those, at Γ. Spin–orbit coupling and zero-point motion are left out. Charged cells have Kumagai and Oba's correction, and vertical levels that of Gake et al., both in our own code, with the film's dielectric constants from perturbation theory in r²SCAN, at Γ in one to three of its cells.", "known_error": "In our tests, mostly on vacancies, H and main-group guests in oxides and nitrides, a site's thermodynamic level in HSE06 moved by 0.05 eV in VASP at the same structures (root mean square), by 0.2 in a cell four times as large, and by 0.2 with 60% more starts, which moved a mean of six sites by 0.1. Most hardly moved, and a few by 1 eV or more. Those starts moved HSE06's vertical levels by 0.4 eV, and formation energies in both HSE06 and r²SCAN by 0.2, apart from two sites in Si₃N₄. Where we compared them, HSE06's gaps of such cells lay from about 1.5 eV under measured ones (SiO₂ and AlN) to about 1 over (Nb₂O₅), so whether a level near an edge is in a real film's gap isn't settled.", "check_against_measurements": "In HSE06, eleven vertical levels in amorphous oxides were 0.9 eV from measured absorption, photoemission and detrapping energies (root mean square), which misses our bar of 0.6, though an absorption also has the attraction that these leave out. The error in a change was 1.2 eV, against 2.1 for predicting none. HSE06's thermodynamic levels in two silicate glasses failed against redox potentials in melts: under 80% of pairs were in order, and changes were worse than predicting none. A melt compensates each charge and these cells don't, and the errors follow the defect's charge, by about 1 eV for each unit.", "definitions": "A level is the Fermi level at which two relaxed charges are equal in energy, whatever barrier lies between them. A vertical level keeps the atoms of its first charge, and has no attraction between electron and hole. Each method's edges are its own highest filled and lowest empty levels of the same cell with nothing added. They can be tail states, and they and the film's own traps can lie on the miscoordinated atoms that a fast quench leaves. U is the level at which a charge gains an electron less that at which it loses one. It is given only at sites where every carrier is on or beside the defect, and the spin on the B changes in both steps with no bond between anions made or broken, so its mean needn't be the difference of the mean levels. A carrier counts as spread if under about half of it lies in a sphere of 15 atoms' volume. So small a cell can't hold a shallow, hydrogen-like state. A state with no unpaired electron is spin-restricted. Each method has its own state of each charge, which is the lowest that it found, except that one with a spread carrier has to be 0.7 eV lower to count, and one with a carrier trapped elsewhere 0.5 eV. Charges that weren't tried can be lower, as the film itself can trap further carriers. A bond is any contact within 0.45 Å of the covalent radii's sum that no third atom bridges at over 80°. Formation energies have the Fermi level at the method's own valence edge, and exchange atoms with α-rhombohedral B. They leave out what the glass itself gained, where undoing the defect shows a gain. If the B held all the change, its formal valence would be the charge. An atom's spin or share is that in its Voronoi cell.", "charges_tried": ["+3", "+2", "+1"], "site": "1 of 6", "place_angstrom": [1.3, 1.05, 5.45], "the_host_cells_atoms_by_number_of_bonds_in_r2scan": {"O": {"2": 53, "3": 22}, "Ta": {"5": 9, "6": 20, "7": 1}}, "structure_before_relaxing_made_from_the_r2scan_host": {"lattice_angstrom": [[11.413, -0.349, -0.217], [-0.349, 11.32, 0.13], [-0.217, 0.13, 11.125]], "positions_angstrom": {"O1": [8.39, 8.03, 9.64], "O2": [5.21, 3.06, 1.51], "O3": [7.69, 10.3, 8.72], "O4": [4.25, 1.83, 8.13], "O5": [6.27, 1.08, 4.28], "O6": [5.85, 6.81, 9.1], "O7": [4.13, 5.44, 6.31], "O8": [10.69, 1.02, 4.06], "O9": [8.63, 0.53, 6.04], "O10": [5.92, 9.08, 10.5], "O11": [3.2, 9.25, 10.87], "O12": [-0.06, 3.34, 7.17], "O13": [9.57, 10.36, 0.02], "O14": [6.86, 10.73, 1.04], "O15": [0.57, 10.47, 2.25], "O16": [1.5, 1.7, 1.94], "O17": [8.65, 8.27, 1.44], "O18": [6.28, 3.87, 9.94], "O19": [6.14, 5.51, 0.68], "O20": [3.11, 7.39, 8.04], "O21": [9.28, 5.94, 2.8], "O22": [1.87, -0.03, 10.65], "O23": [9.98, 3.54, 9.46], "O24": [7.25, 4.32, 3.04], "O25": [9.88, 3.52, 2.8], "O26": [8.43, 2.85, 4.96], "O27": [3.79, 1.83, 3.54], "O28": [4.26, 0.06, 5.82], "O29": [0.79, 9.4, 8.11], "O30": [2.76, 4.32, 2.14], "O31": [4.85, 0.27, 10.2], "O32": [7.99, 2.65, 7.74], "O33": [5.07, 8.6, 1.82], "O34": [8.62, 4.3, 0.26], "O35": [10.56, 4.83, 5.13], "O36": [10.38, 7.06, 7.51], "O37": [-0.1, 9.56, 10.89], "O38": [4.64, -0.11, 1.82], "O39": [7.36, 7.9, 7.12], "O40": [9.51, 7.58, 5.26], "O41": [2.03, 5.76, 4.74], "O42": [10.84, 8.05, 3.03], "O43": [1.51, 5.67, 7.2], "O44": [3.31, 2.27, -0.01], "O45": [3.38, 6.04, 10.67], "O46": [-0.06, 10.22, 5.11], "O47": [5.37, 9.81, 4.08], "O48": [7.79, 2.05, 1.37], "O49": [1.08, 4.5, 9.56], "O50": [0.58, 5.94, 2.25], "O51": [5.66, 3.14, 6.14], "O52": [4.26, 6.37, 3.05], "O53": [8.23, 5.36, 8.29], "O54": [10.3, 0.76, 1.53], "O55": [6.51, 0.71, 7.27], "O56": [1.75, 1.97, 8.68], "O57": [1.31, 8.18, 5.63], "O58": [0.87, 3.44, 4.14], "O59": [4.16, 7.89, 5.22], "O60": [0.0, 1.75, 10.65], "O61": [-0.08, 3.71, 1.16], "O62": [7.08, 7.5, 3.71], "O63": [2.76, 10.75, 8.67], "O64": [1.24, 7.51, 9.92], "O65": [10.34, 6.47, 0.13], "O66": [8.16, 1.45, 9.95], "O67": [2.15, 7.98, 2.87], "O68": [8.76, 9.84, 3.85], "O69": [7.89, 5.47, 5.55], "O70": [9.85, 9.88, 6.76], "O71": [5.2, 9.53, 7.87], "O72": [10.32, 0.97, 8.2], "O73": [2.59, 10.44, 4.03], "O74": [3.85, 4.58, 8.75], "O75": [2.52, 3.27, 6.22], "Ta76": [1.1, 9.34, 3.69], "Ta77": [3.37, 2.61, 1.91], "Ta78": [4.61, 0.02, 3.74], "Ta79": [1.64, 9.44, 9.86], "Ta80": [-0.04, 2.52, 2.77], "Ta81": [3.16, 1.22, 9.7], "Ta82": [8.88, 4.51, 4.22], "Ta83": [5.29, 7.96, 3.55], "Ta84": [5.01, 10.03, 0.52], "Ta85": [5.13, 5.49, 10.12], "Ta86": [-0.27, 8.85, 6.7], "Ta87": [9.63, 10.88, 5.09], "Ta88": [9.72, 8.22, -0.1], "Ta89": [4.08, 3.7, 7.03], "Ta90": [6.92, 3.82, 1.33], "Ta91": [2.92, 6.97, 6.23], "Ta92": [0.11, 2.85, 9.08], "Ta93": [0.8, 4.33, 5.88], "Ta94": [10.36, 4.92, 1.32], "Ta95": [4.39, 11.24, 7.65], "Ta96": [8.16, 3.8, 9.28], "Ta97": [2.38, 6.06, 2.94], "Ta98": [8.63, 6.63, 6.84], "Ta99": [8.56, 0.57, 0.56], "Ta100": [8.53, 0.69, 8.09], "Ta101": [6.61, 8.67, 8.83], "Ta102": [0.32, 0.05, 0.55], "Ta103": [9.0, 7.9, 3.32], "Ta104": [2.12, 6.02, 9.21], "Ta105": [7.01, 1.89, 5.72], "B106": [1.3, 1.05, 5.45]}}, "gap_in_hse06_ev": 4.85, "gap_in_r2scan_ev": 3.75, "levels": [{"charges": "+3/+2", "above_valence_edge_in_hse06_ev": 4.19, "below_conduction_edge_in_hse06_ev": 0.66, "above_valence_edge_in_r2scan_ev": 3.46, "notes_on_hse06": ["Here the spin changes on the atoms beside the B, and hardly on the B itself."]}, {"charges": "+2/+1", "above_valence_edge_in_hse06_ev": 4.26, "below_conduction_edge_in_hse06_ev": 0.6, "above_valence_edge_in_r2scan_ev": 3.45, "notes_on_hse06": ["Here the spin changes on the atoms beside the B, and hardly on the B itself."]}], "vertical_levels": [{"from_charge": "+2", "to_charge": "+3", "above_valence_edge_in_hse06_ev": 3.08, "below_conduction_edge_in_hse06_ev": 1.78}, {"from_charge": "+1", "to_charge": "+2", "above_valence_edge_in_hse06_ev": 2.95, "below_conduction_edge_in_hse06_ev": 1.9}], "states_in_hse06": [{"charge": "+3", "unpaired_electrons": 0, "lowest_of_the_charges_tried_at_fermi_levels": "below 4.19 eV", "formation_energy_in_r2scan_ev": -9.05, "correction_included_in_hse06_ev": 0.69, "bonds_of_the_added_B": "O at 1.35, O at 1.38, O at 1.38 Å", "unpaired_electrons_tried_in_either_method": [0], "starts": {"HSE06": 1, "r²SCAN": 16}, "largest_force_ev_per_angstrom": 0.044, "relaxed_positions_of_atoms_that_moved_over_0.15_angstrom": {"O2": [5.16, 3.03, 1.24], "O4": [4.07, 1.93, 8.16], "O8": [10.78, 0.97, 4.19], "O10": [5.74, 9.34, 10.28], "O11": [3.13, 9.41, 10.89], "O12": [0.04, 2.96, 6.9], "O13": [9.49, 10.24, 0.2], "O17": [8.54, 8.13, 1.47], "O18": [6.45, 3.92, 9.86], "O19": [6.29, 5.5, 0.63], "O20": [3.16, 7.52, 7.94], "O22": [1.72, 0.05, 10.64], "O23": [10.24, 3.5, 9.39], "O28": [4.2, 0.21, 5.84], "O31": [4.53, 0.61, 10.49], "O32": [8.17, 2.65, 7.73], "O34": [8.76, 4.2, 0.22], "O44": [2.71, 2.49, -0.13], "O45": [3.6, 6.29, 10.6], "O49": [1.28, 4.84, 9.88], "O53": [8.38, 5.34, 8.3], "O54": [10.25, 0.7, 1.66], "O55": [6.5, 0.83, 7.39], "O56": [1.2, 2.17, 8.8], "O60": [-0.35, 1.56, 10.75], "O63": [2.73, 10.91, 8.7], "O64": [1.32, 7.64, 9.91], "O66": [8.34, 1.44, 9.92], "O71": [5.2, 9.64, 7.71], "O72": [10.51, 0.86, 7.93], "O74": [3.97, 4.67, 8.76], "Ta80": [-0.06, 2.41, 2.94], "Ta85": [5.28, 5.56, 10.07], "Ta92": [0.38, 3.29, 10.46], "Ta96": [8.31, 3.79, 9.28], "Ta102": [0.27, -0.08, 0.66], "Ta104": [2.31, 6.24, 9.2], "B106": [0.13, 2.08, 7.93]}}, {"charge": "+2", "unpaired_electrons": 1, "carriers": "on or beside the defect", "lowest_of_the_charges_tried_at_fermi_levels": "above 4.19 eV and below 4.26 eV", "formation_energy_in_r2scan_ev": -5.59, "correction_included_in_hse06_ev": 0.34, "bonds_of_the_added_B": "O at 1.36, O at 1.38, O at 1.38 Å", "atoms_with_most_spin": [{"atom": "Ta92", "spin": 0.57, "from_the_added_atom_angstrom": 2.7, "bonds": "O at 1.89, O at 1.91, O at 1.98, O at 2.01, O at 2.21, O at 2.26 Å"}], "unpaired_electrons_tried_in_either_method": [1], "starts": {"HSE06": 1, "r²SCAN": 31}, "largest_force_ev_per_angstrom": 0.037, "relaxed_positions_of_atoms_that_moved_over_0.15_angstrom": {"O2": [5.16, 3.0, 1.26], "O4": [4.07, 1.91, 8.16], "O10": [5.76, 9.33, 10.3], "O12": [0.04, 3.03, 7.0], "O13": [9.48, 10.22, 0.2], "O17": [8.54, 8.11, 1.46], "O18": [6.44, 3.92, 9.94], "O20": [3.16, 7.51, 7.93], "O23": [10.17, 3.54, 9.49], "O31": [4.55, 0.56, 10.45], "O32": [8.15, 2.63, 7.72], "O44": [2.79, 2.47, -0.12], "O45": [3.57, 6.23, 10.6], "O49": [1.26, 4.8, 9.74], "O50": [0.65, 5.88, 2.13], "O54": [10.26, 0.69, 1.65], "O55": [6.5, 0.81, 7.39], "O56": [1.28, 2.04, 8.75], "O60": [-0.35, 1.52, 10.72], "O66": [8.32, 1.43, 9.92], "O71": [5.21, 9.62, 7.72], "O72": [10.51, 0.87, 7.95], "O74": [3.98, 4.67, 8.74], "Ta80": [-0.05, 2.43, 2.9], "Ta85": [5.28, 5.53, 10.08], "Ta92": [0.48, 3.22, 10.44], "Ta96": [8.36, 3.79, 9.3], "Ta102": [0.25, -0.1, 0.64], "Ta104": [2.31, 6.23, 9.19], "B106": [0.15, 2.09, 7.98]}}, {"charge": "+1", "unpaired_electrons": 0, "carriers": "on or beside the defect", "lowest_of_the_charges_tried_at_fermi_levels": "above 4.26 eV", "formation_energy_in_r2scan_ev": -2.15, "correction_included_in_hse06_ev": 0.11, "bonds_of_the_added_B": "O at 1.40, O at 1.41, O at 1.42, Ta at 2.31 Å", "unpaired_electrons_tried_in_either_method": [0, 2], "starts": {"HSE06": 1, "r²SCAN": 40}, "largest_force_ev_per_angstrom": 0.028, "relaxed_positions_of_atoms_that_moved_over_0.15_angstrom": {"O2": [5.16, 2.96, 1.28], "O4": [4.08, 1.92, 8.16], "O10": [5.78, 9.28, 10.35], "O12": [0.07, 3.12, 7.08], "O13": [9.48, 10.19, 0.21], "O17": [8.55, 8.08, 1.45], "O20": [3.17, 7.5, 7.93], "O23": [10.13, 3.58, 9.52], "O31": [4.57, 0.49, 10.39], "O44": [2.79, 2.44, -0.09], "O45": [3.55, 6.22, 10.6], "O49": [1.28, 4.77, 9.7], "O50": [0.65, 5.84, 2.13], "O54": [10.26, 0.67, 1.64], "O56": [1.36, 1.89, 8.68], "O60": [-0.34, 1.48, 10.72], "O61": [-0.09, 3.61, 1.01], "O72": [10.46, 0.94, 7.99], "Ta81": [2.97, 1.3, 9.66], "Ta92": [0.51, 3.14, 10.28], "Ta96": [8.35, 3.78, 9.3], "Ta102": [0.25, -0.13, 0.65], "Ta104": [2.3, 6.22, 9.18], "B106": [0.09, 2.25, 8.18]}}]}